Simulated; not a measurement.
{"formula": "InGaO3", "space_group": "R-3", "property": "large polarons", "method": {"name": "r²SCAN, by Fröhlich's model and Feynman's solution of it, from the band masses, the Born charges and the vibrations at Γ", "program": "dft", "known_error": "In our tests on six simple semiconductors and halides, the electrons' coupling lay within 20% of the value that follows from measurements in five (listed by Devreese, arXiv:cond-mat/0004497) and was half of it in CuCl (whose measured phonon we took from memory), and holes, edges of d or f bands and compounds of Pb, Bi or Po weren't tested."}, "notes": ["Spin–orbit coupling is left out. Where an edge is made of the levels of In, other than s levels, it can change that carrier's mass severalfold, and the other values change with the mass.", "Masses are in electron masses, at the polar phonons' energy from each band edge, and α is the Fröhlich coupling. The model leaves out short-range forces, which can trap a carrier whatever its α.", "Here k is in the reciprocal vectors of the cell that is given.", "The remaining notes are on the crystal's structure and ground state.", "The gap of an oxide of Zn, Cd, In or tetravalent Sn in r²SCAN is often half the real one."], "values": {"electron_frohlich_coupling": 1.02, "electron_polaron_binding_meV": 75, "electron_polaron_mass_m_e": 0.27, "hole_frohlich_coupling": null, "hole_polaron_binding_meV": null, "hole_polaron_mass_m_e": null, "mean_longitudinal_polar_phonon_meV": 73}, "structure": {"cell": {"a": 5.226, "c": 14.113}, "sites": [["In", "6c", 0, 0, 0.1382], ["Ga", "6c", 0, 0, 0.3504], ["O", "18f", 0.0223, 0.3797, 0.9216]], "relaxed_in": "r²SCAN", "starting_structure": "a calculated one from the Alexandria database"}, "ground_state": {"method": "r²SCAN", "program": "dft", "energy_above_hull_meV_per_atom": 44, "magnetic_order": "none"}, "notes_on_the_results": {"notes": ["ε∞ is 4.28 and ε₀ is 13.4, and 1/ε∞ − 1/ε₀, as a mean over directions, is 0.158. The longitudinal polar modes that screen most lie between 47 and 80 meV.", "Electrons, at Γ: the conductivity mass is 0.22, and α uses ⟨√m⟩² = 0.22. Summed over the polar modes, α is 1.02, and with a mean phonon of 73 meV the length √(ħ/2mω) is 15.5 Å. The polaron is bound by 74.9 meV, and its mass is 0.27.", "Holes, at a point near k = (0.33, −0.13, 0.19): the conductivity mass is 2.8, and α uses ⟨√m⟩² = 3.4. Summed over the polar modes, α is 4.04, and with a mean phonon of 73 meV the length √(ħ/2mω) is 3.9 Å. The polaron is bound by 311 meV, and its mass is 9.3. With the band's anisotropy, the coupling adds to the polaron's mass, to first order, as α = 5.02 would in a round band. By direction and band, the masses run from about 1.5 to 14 or more, so one mass stands for them only roughly. So heavy a carrier, with so short a length, may really be a small polaron, which this model doesn't describe. The band is no ellipsoid, and by a rough estimate its warping could change the polaron's mass by over a fifth. Another valley at the zone-boundary point k = (0, 0.5, 1), 0.09 eV further from the gap, is left out. None of these numbers for the holes counts as a value, since in some directions their band turns back short of the energy at which its mass is fitted, so that the fitted masses jump from one direction to the next.", "Each band within 0.12 eV of an edge is calculated out to 0.4 Å⁻¹ from it, and interpolated smoothly between the calculated directions. The conductivity mass is from the carriers' mean squared speed in those bands, by Boltzmann's weights. Their kT is set to two fifths of the phonons' energy, so that a parabolic band's current would be carried at that energy.", "For the coupling and the range of masses, a band is taken as a parabola in each direction, which understates α and the polaron's mass where it flattens further out. Where it doesn't reach the phonons' energy, the parabola is fitted where it comes nearest to that, and is rough. In the coupling, a split-off band counts by its Boltzmann factor at 300 K, or is left out if it's over 0.04 eV away and flat in some direction. A polaron's mass is the conductivity mass times the factor that Feynman's whole solution gives for the ellipsoid that best fits its band.", "The remaining notes are on the crystal's structure and ground state.", "The crystal lies 44 meV per atom above another structure of this formula, a measured one (COD 4031807) in space group P6_3/mmc."]}, "run_times": {"this_property": ["r²SCAN DFPT Γ-point phonons, permittivity and Born charges with their ground state (10 atoms, 5×5×5 k-mesh, further k-points of its own for the field's response): 31 s on 16 vCPUs (AMD EPYC).", "r²SCAN single point with band energies, 5 runs (10 atoms, 98 k-points): from 4 s (bands at 22 k-points) to 8 s (bands at 77 k-points) on 4 vCPUs (AMD EPYC), summing to 27 s.", "r²SCAN single point with band energies (10 atoms, 98 k-points, bands at 393 k-points): 9 s on 16 vCPUs (AMD EPYC).", "Together these used 12 vCPU-minutes."]}}